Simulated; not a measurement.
{"formula": "Fe2Ni", "space_group": "Cmcm", "property": "plasma frequency and Fermi velocity", "method": {"name": "r²SCAN", "program": "The DFT code and BoltzTraP2 26.3.1", "known_error": "In our tests on 28 metals, its plasma frequencies missed the measured ones by 13% in the median and were mostly too high, most of all in the magnets Fe and FeSn, at 1.7 and 2.6 times the measured."}, "notes": ["BoltzTraP2 interpolated the bands from 475 irreducible k-points. The sums over the Fermi surface are at 300 K, without spin–orbit coupling. The plasma frequency is Drude's, unscreened. All electrons are taken to have one mean free path λ, which isn't calculated. Correlations that make electrons heavier are left out.", "These are the figures of the magnetic order that is given, and can change much with that order.", "The remaining notes are on the crystal's structure and ground state.", "r²SCAN puts the magnetic metals Cr, Fe and Co too low in energy beside many of their compounds, so one that has been made can seem unstable, most of all where that element is among its competing phases.", "r²SCAN can give a metal moments that are too large, or that the real one lacks, and can choose the wrong order."], "caution": "The crystal's structure or ground state is in some doubt; see the notes after the results.", "structure": {"cell": {"a": 3.228, "b": 11.513, "c": 3.736}, "sites": [["Fe", "4c", 0, 0.0829, 0.25], ["Fe", "4c", 0, 0.7511, 0.25], ["Ni", "4c", 0, 0.4214, 0.25]], "relaxed_in": "r²SCAN", "starting_structure": "a calculated one from the Alexandria database"}, "values": {"plasma_frequency_eV": 6.52, "rms_fermi_velocity_1e5_m_per_s": 6.93, "resistivity_times_mean_free_path_1e-16_ohm_m2": 10.0, "lowest_plasma_frequency_eV": 6.35, "highest_plasma_frequency_eV": 6.66, "resistivity_times_mean_free_path_along_best_axis_1e-16_ohm_m2": 9.72, "resistivity_times_mean_free_path_along_worst_axis_1e-16_ohm_m2": 10.6, "spin_polarisation_of_current_percent": 76}, "ground_state": {"method": "r²SCAN", "program": "dft", "energy_above_hull_meV_per_atom": 37, "magnetic_order": "ferromagnetic"}, "notes_on_the_results": {"notes": ["The plasma frequency is 6.66 eV along c, 6.56 along b and 6.35 along a, with a root mean square of 6.52.", "The resistivity times λ is 9.72 × 10⁻¹⁶ Ω m² along a, 9.81 along c and 10.6 along b, with a harmonic mean of 10.0.", "The mean plasma frequency is 6.12 eV for the majority spin and 2.26 eV for the minority spin, which add in squares. In these sums the two spins have 0.13 and 0.26 states per eV and atom, with root-mean-square velocities of 11.2 and 2.95 × 10⁵ m/s. With one relaxation time, the current's spin polarisation is 76%, in favour of the majority spin.", "The remaining notes are on the crystal's structure and ground state.", "Learned potentials relaxed some other structures of this formula and put them higher, and DFT didn't calculate them, so one may still be lower."]}, "run_times": {"this_property": ["r²SCAN single point with band energies, 3 runs (6 atoms, 1,200 k-points, spin-polarised): from 14 s (bands at 190 k-points) to 16 s (bands at 475 k-points) on 16 vCPUs (AMD EPYC), summing to 44 s.", "BoltzTraP2, band interpolation and Boltzmann transport, 2 runs (6 atoms, 12 bands): 29 s (475 irreducible k-points) and 30 s (190 irreducible k-points) on 4 vCPUs (AMD EPYC).", "Together these used 16 vCPU-minutes."]}}